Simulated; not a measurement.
{"material": "YScO₃/Ba₀.₅Sr₀.₅GeO₃ on SrTiO₃(001)", "family": "junctions of perovskite oxides", "design": {"substrate": "SrTiO3", "face": "001", "first": "YScO3", "second": "Ba0.5Sr0.5GeO3"}, "junction": "YScO₃/Ba₀.₅Sr₀.₅GeO₃ on SrTiO₃(001)", "structure": "perovskite", "substrate": "SrTiO₃", "face": "(001)", "method": {"program": "dft", "version": "0.2.0 for most permittivities and relaxations of superlattices", "settings": "PAW at 520 eV. Each layer is relaxed in r²SCAN as a strained bulk crystal. Its band edges are those of a dielectric-dependent hybrid, which is PBE0 with its share of exact exchange set once to the inverse of the layer's electronic permittivity in r²SCAN. r²SCAN adds the shifts from a finer k-mesh and from spin–orbit coupling. The potentials at the atoms of an r²SCAN superlattice line up the two layers, whose middles are held while the interfaces relax, and the barriers are the mean of its two interfaces'."}, "check_against_measurements": {"summary": "The barrier for holes was compared with five measured junctions (Schafranek et al., 2011; Treske et al., 2015; Baniecki et al., 2017; Kim et al., 2019; Hoffmann et al., 2026), which are too few for a verdict. Two of the five are photoemission values that their authors think 0.3 and 0.4 eV too small, and two more junctions were left out since laboratories disagree. Its mean error was 0.58 eV in a value, more than the measured values' mean size of 0.34 eV, and 0.43 eV in a change between two junctions, which beats predicting no change (0.73 eV) only through one of the five. Two barriers calculated as 1.1 eV were measured as 0.16 and 0.30 eV, and one calculated as −0.54 eV as 0.15 eV. HSE06, which hadn't been chosen beforehand, did better on the same five, with 0.37 eV in a value and 0.16 eV in a change. The barrier for electrons did worse than predicting no change, with a mean error of 1.2 eV on six junctions, whose values were derived from valence offsets and gaps, or from tunnelling fits that their authors call underestimates (Kim et al., 2017 and 2019; Cho et al., 2021). Alloys and the gaps are unchecked.", "properties": {"barrier for holes": {"bar": "missed, with too few cases, an error in a change of 0.43 eV, against a bar of 0.35 and 0.73 for predicting no change, and an error in a value of 0.58 eV, against a bar of 0.17", "least_change_taken_as_resolved": "0.75 eV"}}, "failed": {"barrier for electrons": "an error in a change of 0.83 eV, against a bar of 0.13 and 0.27 for predicting no change"}}, "warnings": "An alloy is one small ordered cell, the interfaces are undoped, and the atoms don't vibrate. Whether a layer could be grown, or would relax its strain, separate or take another structure, is untested. Each bulk layer keeps a centre of inversion, so a ferroelectric is calculated unpolarised. The superlattice's free planes can polarise. In five junctions with a titanate, barring their moves in the plane changed the r²SCAN line-up by up to 0.05 eV. Relaxed in the DFT code's r²SCAN, eleven alloys' lattice constants lay from 0.1% below to 0.8% above the interpolated ones, so an alloy's strains can be out by that much. Two B cations in equal amounts are in rock-salt order, whose gap may be far from a random alloy's. The layers share an AO plane at one interface and a BO₂ plane at the other, and the barriers are the mean of the two. Those planes leave no charge even where the cations' valences differ, so any electron gas is left out.", "definitions": "The barrier for electrons is the second layer's conduction edge less the first's, and that for holes is the first's valence edge less the second's. Of the four methods, the last is the result, and the only one that the check against measurements speaks of. The substrate only sets the lattice in the plane. Strain is positive under tension, against a lattice that in an alloy is interpolated linearly between calculated ones.", "barriers_from_the_first_layer_into_the_second_eV": {"r²SCAN": {"electrons": -4.65, "holes": -0.123}, "HSE06": {"electrons": -5.042, "holes": 0.011}, "dielectric-dependent hybrid": {"electrons": -5.195, "holes": -0.23}, "that hybrid with spin–orbit coupling": {"electrons": -5.192, "holes": -0.227}}, "calculated_alignment": "straddling (type I)", "layers": [{"material": "YScO₃", "is_an_ordered_model_of_an_alloy": false, "strains_along_the_cell_vectors_in_the_plane_percent": [-0.9, -0.9], "principal_strains_in_the_plane_percent": [-0.9, -0.9], "strain_along_the_growth_percent": 1.2, "mean_bonds_A": {"Sc–O": 2.094}, "mean_B_O_B_angles_degrees": {"in the plane": 141.0, "across the plane": 137.8}, "electronic_permittivity_r2scan": 4.34, "share_of_exact_exchange": 0.23, "orbitals_of_the_edges_r2scan": {"valence": {"O 2p": 0.965, "Y 4p": 0.006, "Y 4d": 0.026}, "conduction": {"O 2p": 0.058, "Sc 3d": 0.841, "Y 4d": 0.101}}, "gap_eV": {"r²SCAN": 5.015, "HSE06": 6.294, "dielectric-dependent hybrid": 6.843, "that hybrid with spin–orbit coupling": 6.835}, "structure_before_relaxing_A": {"symbols": ["O", "O", "O", "O", "O", "O", "O", "O", "O", "O", "O", "O", "Sc", "Sc", "Sc", "Sc", "Y", "Y", "Y", "Y"], "cell": [[5.524, 0.0, 0.0], [0.0, 5.524, 0.0], [0.0, 0.0, 7.925734]], "positions": [[1.2429, 1.5191, -0.198139], [4.0049, 1.2429, 0.198139], [1.5191, 4.2811, -0.198139], [4.2811, 4.0049, 0.198139], [0.276206, 0.0, 1.981434], [2.485794, 2.762, 1.981434], [1.2429, 1.5191, 4.161006], [4.0049, 1.2429, 3.764728], [1.5191, 4.2811, 4.161006], [4.2811, 4.0049, 3.764728], [-0.276206, 0.0, 5.944301], [3.038206, 2.762, 5.944301], [0.0, 0.0, 0.0], [2.762, 2.762, 0.0], [0.0, 0.0, 3.962867], [2.762, 2.762, 3.962867], [2.762, 0.0, 1.981434], [0.0, 2.762, 1.981434], [2.762, 0.0, 5.944301], [0.0, 2.762, 5.944301]]}, "structure_after_relaxing_A": {"symbols": ["O", "O", "O", "O", "O", "O", "O", "O", "O", "O", "O", "O", "Sc", "Sc", "Sc", "Sc", "Y", "Y", "Y", "Y"], "cell": [[5.524, 0.0, 0.0], [0.0, 5.524, 0.0], [0.0, 0.0, 7.977825]], "positions": [[1.083969, 1.679674, 7.428888], [3.845969, 1.082326, 0.548937], [1.678031, 4.441674, 7.428888], [4.440031, 3.844326, 0.548937], [0.709903, 0.29932, 1.994456], [2.052097, 3.06132, 1.994456], [1.083969, 1.679674, 4.537849], [3.845969, 1.082326, 3.439976], [1.678031, 4.441674, 4.537849], [4.440031, 3.844326, 3.439976], [4.814097, -0.29932, 5.983369], [3.471903, 2.46268, 5.983369], [-0.0, 0.0, 0.0], [2.762, 2.762, 0.0], [0.0, -0.0, 3.988913], [2.762, 2.762, 3.988913], [2.865009, -0.308366, 1.994456], [-0.103009, 2.453634, 1.994456], [2.658991, 0.308366, 5.983369], [0.103009, 3.070366, 5.983369]]}}, {"material": "Ba₀.₅Sr₀.₅GeO₃", "is_an_ordered_model_of_an_alloy": true, "strains_along_the_cell_vectors_in_the_plane_percent": [1.17, 1.17], "principal_strains_in_the_plane_percent": [1.17, 1.17], "strain_along_the_growth_percent": -1.13, "mean_bonds_A": {"Ge–O": 1.939}, "mean_B_O_B_angles_degrees": {"in the plane": 177.1, "across the plane": 180.0}, "electronic_permittivity_r2scan": 5.12, "share_of_exact_exchange": 0.195, "orbitals_of_the_edges_r2scan": {"valence": {"O 2p": 1.0}, "conduction": {"O 2s": 0.239, "Ge 4s": 0.751}}, "gap_eV": {"r²SCAN": 0.242, "HSE06": 1.263, "dielectric-dependent hybrid": 1.419, "that hybrid with spin–orbit coupling": 1.416}, "structure_before_relaxing_A": {"symbols": ["O", "O", "O", "O", "O", "O", "O", "O", "O", "O", "O", "O", "Ge", "Ge", "Ge", "Ge", "Ba", "Sr", "Ba", "Sr"], "cell": [[5.524, 0.0, 0.0], [0.0, 5.524, 0.0], [0.0, 0.0, 7.667203]], "positions": [[1.2429, 1.5191, -0.191695], [4.0049, 1.2429, 0.191695], [1.5191, 4.2811, -0.191695], [4.2811, 4.0049, 0.191695], [0.276178, 0.0, 1.916801], [2.485822, 2.762, 1.916801], [1.2429, 1.5191, 4.025296], [4.0049, 1.2429, 3.641906], [1.5191, 4.2811, 4.025296], [4.2811, 4.0049, 3.641906], [-0.276178, 0.0, 5.750402], [3.038178, 2.762, 5.750402], [0.0, 0.0, 0.0], [2.762, 2.762, 0.0], [0.0, 0.0, 3.833601], [2.762, 2.762, 3.833601], [2.762, 0.0, 1.916801], [0.0, 2.762, 1.916801], [2.762, 0.0, 5.750402], [0.0, 2.762, 5.750402]]}, "structure_after_relaxing_A": {"symbols": ["O", "O", "O", "O", "O", "O", "O", "O", "O", "O", "O", "O", "Ge", "Ge", "Ge", "Ge", "Ba", "Sr", "Ba", "Sr"], "cell": [[5.524, 0.0, 0.0], [0.0, 5.524, 0.0], [0.0, 0.0, 7.634013]], "positions": [[1.346247, 1.415756, 7.633756], [4.177708, 1.415704, 0.000515], [1.346292, 4.108296, 7.633498], [4.177753, 4.108244, 0.000257], [0.000434, -0.000229, 1.908503], [2.761288, 2.762151, 1.908503], [1.346247, 1.415756, 3.817263], [4.177708, 1.415704, 3.816492], [1.346292, 4.108296, 3.817521], [4.177753, 4.108244, 3.81675], [5.523566, 0.000229, 5.72551], [2.762712, 2.761849, 5.72551], [0.0, 0.0, 0.0], [2.762, 2.762, 0.0], [0.0, 0.0, 3.817006], [2.762, 2.762, 3.817006], [2.761997, 1.2e-05, 1.908503], [8e-05, 2.762043, 1.908503], [2.762003, -1.2e-05, 5.72551], [-8e-05, 2.761957, 5.72551]]}}], "superlattice": {"thicknesses_A": {"Ba₀.₅Sr₀.₅GeO₃": 21.0, "YScO₃": 25.9}, "atoms_held": [1, 3, 6, 8, 11, 14, 17, 20, 23, 26, 29, 31, 34, 36, 39, 42, 45, 48, 51, 53, 56, 59, 63, 66, 70, 73, 76, 79, 82, 85, 89, 92, 95, 98, 102, 105, 108, 111, 115, 118], "structure_before_relaxing_A": {"symbols": ["O", "O", "O", "O", "O", "O", "O", "O", "O", "O", "O", "O", "O", "O", "O", "O", "O", "O", "O", "O", "O", "O", "O", "O", "O", "O", "O", "O", "O", "O", "O", "O", "O", "Ge", "Ge", "Ge", "Ge", "Ge", "Ge", "Ge", "Ge", "Ge", "Ge", "Ge", "Ba", "Ba", "Ba", "Sr", "Sr", "Sr", "Ba", "Ba", "Sr", "Sr", "Sr", "O", "O", "O", "O", "O", "O", "O", "O", "O", "O", "O", "O", "O", "O", "O", "O", "O", "O", "O", "O", "O", "O", "O", "O", "O", "O", "O", "O", "O", "O", "O", "O", "O", "O", "O", "O", "O", "O", "O", "Sc", "Sc", "Sc", "Sc", "Sc", "Sc", "Sc", "Sc", "Sc", "Sc", "Sc", "Sc", "Sc", "Y", "Y", "Y", "Y", "Y", "Y", "Y", "Y", "Y", "Y", "Y", "Y", "Y"], "cell": [[5.524, 0.0, 0.0], [0.0, 5.524, 0.0], [0.0, 0.0, 46.921467]], "positions": [[1.346247, 1.415756, 46.92121], [1.346247, 1.415756, 7.633756], [1.346247, 1.415756, 15.267769], [4.177708, 1.415704, 7.634528], [4.177708, 1.415704, 15.268541], [1.346292, 4.108296, 46.920952], [1.346292, 4.108296, 7.633498], [1.346292, 4.108296, 15.267511], [4.177753, 4.108244, 7.63427], [4.177753, 4.108244, 15.268283], [0.000434, 5.523771, 1.908503], [0.000434, 5.523771, 9.542516], [0.000434, 5.523771, 17.176529], [2.761288, 2.762151, 1.908503], [2.761288, 2.762151, 9.542516], [2.761288, 2.762151, 17.176529], [1.346247, 1.415756, 3.817263], [1.346247, 1.415756, 11.451276], [1.346247, 1.415756, 19.085289], [4.177708, 1.415704, 3.816492], [4.177708, 1.415704, 11.450505], [4.177708, 1.415704, 19.084518], [1.346292, 4.108296, 3.817521], [1.346292, 4.108296, 11.451534], [1.346292, 4.108296, 19.085547], [4.177753, 4.108244, 3.81675], [4.177753, 4.108244, 11.450763], [4.177753, 4.108244, 19.084776], [5.523566, 0.000229, 5.72551], [5.523566, 0.000229, 13.359523], [2.762712, 2.761849, 5.72551], [2.762712, 2.761849, 13.359523], [2.762712, 2.761849, 20.993536], [0.0, 0.0, 0.0], [0.0, 0.0, 7.634013], [0.0, 0.0, 15.268026], [2.762, 2.762, 7.634013], [2.762, 2.762, 15.268026], [0.0, 0.0, 3.817006], [0.0, 0.0, 11.451019], [0.0, 0.0, 19.085032], [2.762, 2.762, 3.817006], [2.762, 2.762, 11.451019], [2.762, 2.762, 19.085032], [2.761997, 1.2e-05, 1.908503], [2.761997, 1.2e-05, 9.542516], [2.761997, 1.2e-05, 17.176529], [8e-05, 2.762043, 1.908503], [8e-05, 2.762043, 9.542516], [8e-05, 2.762043, 17.176529], [2.762003, 5.523988, 5.72551], [2.762003, 5.523988, 13.359523], [5.52392, 2.761957, 5.72551], [5.52392, 2.761957, 13.359523], [5.52392, 2.761957, 20.993536], [1.083969, 1.679674, 22.439055], [1.083969, 1.679674, 30.41688], [1.083969, 1.679674, 38.394705], [3.845969, 1.082326, 23.536929], [3.845969, 1.082326, 31.514754], [3.845969, 1.082326, 39.492579], [3.845969, 1.082326, 0.548937], [1.678031, 4.441674, 22.439055], [1.678031, 4.441674, 30.41688], [1.678031, 4.441674, 38.394705], [4.440031, 3.844326, 23.536929], [4.440031, 3.844326, 31.514754], [4.440031, 3.844326, 39.492579], [4.440031, 3.844326, 0.548937], [0.709903, 0.29932, 24.982448], [0.709903, 0.29932, 32.960273], [0.709903, 0.29932, 40.938098], [2.052097, 3.06132, 24.982448], [2.052097, 3.06132, 32.960273], [2.052097, 3.06132, 40.938098], [1.083969, 1.679674, 27.525841], [1.083969, 1.679674, 35.503666], [1.083969, 1.679674, 43.481491], [3.845969, 1.082326, 26.427968], [3.845969, 1.082326, 34.405793], [3.845969, 1.082326, 42.383618], [1.678031, 4.441674, 27.525841], [1.678031, 4.441674, 35.503666], [1.678031, 4.441674, 43.481491], [4.440031, 3.844326, 26.427968], [4.440031, 3.844326, 34.405793], [4.440031, 3.844326, 42.383618], [4.814097, 5.22468, 20.993536], [4.814097, 5.22468, 28.971361], [4.814097, 5.22468, 36.949186], [4.814097, 5.22468, 44.927011], [3.471903, 2.46268, 28.971361], [3.471903, 2.46268, 36.949186], [3.471903, 2.46268, 44.927011], [0.0, 0.0, 22.987992], [0.0, 0.0, 30.965817], [0.0, 0.0, 38.943642], [2.762, 2.762, 22.987992], [2.762, 2.762, 30.965817], [2.762, 2.762, 38.943642], [2.762, 2.762, -0.0], [0.0, 0.0, 26.976905], [0.0, 0.0, 34.95473], [0.0, 0.0, 42.932555], [2.762, 2.762, 26.976905], [2.762, 2.762, 34.95473], [2.762, 2.762, 42.932555], [2.865009, 5.215634, 24.982448], [2.865009, 5.215634, 32.960273], [2.865009, 5.215634, 40.938098], [5.420991, 2.453634, 24.982448], [5.420991, 2.453634, 32.960273], [5.420991, 2.453634, 40.938098], [2.658991, 0.308366, 20.993536], [2.658991, 0.308366, 28.971361], [2.658991, 0.308366, 36.949186], [2.658991, 0.308366, 44.927011], [0.103009, 3.070366, 28.971361], [0.103009, 3.070366, 36.949186], [0.103009, 3.070366, 44.927011]]}, "structure_after_relaxing_A": {"symbols": ["O", "O", "O", "O", "O", "O", "O", "O", "O", "O", "O", "O", "O", "O", "O", "O", "O", "O", "O", "O", "O", "O", "O", "O", "O", "O", "O", "O", "O", "O", "O", "O", "O", "Ge", "Ge", "Ge", "Ge", "Ge", "Ge", "Ge", "Ge", "Ge", "Ge", "Ge", "Ba", "Ba", "Ba", "Sr", "Sr", "Sr", "Ba", "Ba", "Sr", "Sr", "Sr", "O", "O", "O", "O", "O", "O", "O", "O", "O", "O", "O", "O", "O", "O", "O", "O", "O", "O", "O", "O", "O", "O", "O", "O", "O", "O", "O", "O", "O", "O", "O", "O", "O", "O", "O", "O", "O", "O", "O", "Sc", "Sc", "Sc", "Sc", "Sc", "Sc", "Sc", "Sc", "Sc", "Sc", "Sc", "Sc", "Sc", "Y", "Y", "Y", "Y", "Y", "Y", "Y", "Y", "Y", "Y", "Y", "Y", "Y"], "cell": [[5.524, 0.0, 0.0], [0.0, 5.524, 0.0], [0.0, 0.0, 46.921467]], "positions": [[1.119614, 1.488405, 46.45834], [1.346247, 1.415756, 7.633756], [1.357803, 1.41793, 15.230692], [4.177708, 1.415704, 7.634528], [4.174687, 1.430408, 15.296601], [1.501626, 4.413109, 46.421527], [1.346292, 4.108296, 7.633498], [1.328905, 4.099236, 15.234564], [4.177753, 4.108244, 7.63427], [4.160626, 4.106987, 15.306652], [0.1202, 5.565936, 1.882951], [0.000434, 5.523771, 9.542516], [0.078235, 5.559187, 17.161989], [2.646065, 2.741996, 1.984617], [2.761288, 2.762151, 9.542516], [2.616304, 2.779041, 17.215452], [1.349713, 1.383658, 3.882106], [1.346247, 1.415756, 11.451276], [1.235414, 1.273985, 19.345438], [4.182376, 1.399454, 3.794618], [4.177708, 1.415704, 11.450505], [4.039955, 1.343896, 18.914273], [1.321866, 4.090832, 3.868004], [1.346292, 4.108296, 11.451534], [1.688471, 4.196978, 19.38652], [4.180008, 4.111395, 3.777563], [4.177753, 4.108244, 11.450763], [4.408874, 4.029791, 18.868058], [5.503831, -0.009607, 5.742544], [5.523566, 0.000229, 13.359523], [2.794238, 2.759977, 5.726531], [2.762712, 2.761849, 13.359523], [3.137801, 2.577539, 20.904981], [-0.061563, 0.003328, -0.150641], [0.0, 0.0, 7.634013], [-0.002281, -0.002455, 15.273727], [2.762, 2.762, 7.634013], [2.755621, 2.764836, 15.26595], [0.01597, -0.015457, 3.811095], [0.0, 0.0, 11.451019], [-0.141448, 0.092363, 19.130665], [2.739669, 2.74272, 3.832099], [2.762, 2.762, 11.451019], [2.958792, 2.899542, 19.112054], [2.769035, -0.033669, 1.928677], [2.761997, 1.2e-05, 9.542516], [2.71515, 0.006684, 17.163338], [0.00151, 2.707175, 2.01244], [8e-05, 2.762043, 9.542516], [0.049264, 2.735486, 17.100697], [2.766377, 5.515109, 5.732083], [2.762003, 5.523988, 13.359523], [5.514158, 2.755342, 5.742703], [5.52392, 2.761957, 13.359523], [5.626664, 2.923872, 20.969226], [1.237228, 1.571333, 22.544741], [1.083969, 1.679674, 30.41688], [1.088848, 1.68307, 38.387318], [3.953237, 1.110166, 23.470327], [3.845969, 1.082326, 31.514754], [3.85782, 1.106605, 39.504796], [4.000905, 1.091305, -0.006658], [1.833322, 4.508042, 22.54052], [1.678031, 4.441674, 30.41688], [1.669866, 4.444539, 38.384969], [4.492753, 3.83967, 23.518365], [4.440031, 3.844326, 31.514754], [4.427471, 3.868805, 39.500887], [4.506341, 3.935606, 0.083096], [0.73711, 0.277311, 25.010013], [0.709903, 0.29932, 32.960273], [0.728378, 0.326051, 40.923813], [2.076718, 3.065727, 24.98512], [2.052097, 3.06132, 32.960273], [2.0346, 3.0821, 40.916285], [1.099812, 1.669095, 27.526582], [1.083969, 1.679674, 35.503666], [1.06634, 1.717291, 43.493904], [3.864518, 1.088938, 26.386489], [3.845969, 1.082326, 34.405793], [3.856558, 1.10008, 42.39609], [1.665193, 4.4177, 27.555881], [1.678031, 4.441674, 35.503666], [1.738969, 4.505818, 43.434181], [4.447431, 3.845497, 26.41407], [4.440031, 3.844326, 34.405793], [4.449743, 3.863952, 42.391904], [4.991958, 5.447023, 20.937177], [4.809505, 5.223142, 28.973034], [4.814097, 5.22468, 36.949186], [4.951984, 5.303482, 44.896329], [3.480544, 2.457182, 28.968731], [3.471903, 2.46268, 36.949186], [3.361631, 2.557399, 44.846194], [0.098199, -0.035776, 23.026759], [0.0, 0.0, 30.965817], [0.002876, 0.011242, 38.934986], [2.766404, 2.764477, 23.025395], [2.762, 2.762, 30.965817], [2.75788, 2.773824, 38.934253], [2.847194, 2.798595, -0.076075], [0.007732, -0.006996, 26.978166], [0.0, 0.0, 34.95473], [0.049399, 0.011751, 42.894143], [2.776638, 2.767397, 26.974863], [2.762, 2.762, 34.95473], [2.724849, 2.782433, 42.886563], [2.903575, 5.230163, 24.909339], [2.865009, 5.215634, 32.960273], [2.881912, 5.230892, 40.946725], [5.44089, 2.439192, 24.980901], [5.420991, 2.453634, 32.960273], [5.402575, 2.468214, 40.932992], [2.654475, 0.307595, 20.99703], [2.655785, 0.306199, 28.969958], [2.658991, 0.308366, 36.949186], [2.698089, 0.33127, 44.921055], [0.114375, 3.06968, 28.963912], [0.103009, 3.070366, 36.949186], [0.029578, 3.044678, 44.972074]]}}, "run_times": ["r²SCAN relaxation of a strained layer in the DFT code, 4 runs (20 atoms): 21 to 98 s each on 16 vCPUs (AMD EPYC, Intel Xeon).", "r²SCAN bands and permittivity of a strained layer in the DFT code, 2 runs (20 atoms): 51 to 88 s each on 16 vCPUs (AMD EPYC).", "r²SCAN, HSE06, dielectric-dependent hybrid and spin–orbit levels of a strained layer in the DFT code, 2 runs (20 atoms): 94 to 270 s each on 16 vCPUs (AMD EPYC, Intel Xeon).", "r²SCAN relaxation of the superlattice (120 atoms): 390 s on 16 vCPUs (Intel Xeon)."]}